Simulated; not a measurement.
{"formula": "K4CdAsP", "space_group": "R3m", "property": "relaxed structure and formation energy", "method": {"name": "r²SCAN+rVV10", "program": "dft"}, "notes": ["A learned potential took the relaxation's first steps, and DFT finished it. No distortion of lower symmetry was looked for, except any that an order of spins or orbitals brings, so the crystal may be unstable against one.", "The hull is built from a list of measured and predicted phases of these elements, in the same method. Most of those were relaxed by a learned potential and then loosely by DFT, which in a few left the potential's cell as it was.", "A label such as K1 counts that element's sites, in the structure's order.", "The formation energy is relative to bcc K, hcp Cd, grey As and black P (measured enthalpies usually start from red P or else from white P, which lies higher).", "Our list of phases has no other structure of this formula, so none was compared."], "caution": "Some of these results are doubtful; see the notes after them.", "structure": {"cell": {"a": 5.69, "c": 27.307}, "sites": [["K", "3a", 0, 0, 0], ["K", "3a", 0, 0, 0.1814], ["K", "3a", 0, 0, 0.3979], ["K", "3a", 0, 0, 0.5841], ["Cd", "3a", 0, 0, 0.7894], ["As", "3a", 0, 0, 0.88], ["P", "3a", 0, 0, 0.7019]], "relaxed_in": "r²SCAN+rVV10", "before_relaxation": {"source": "a calculated one from the Open Quantum Materials Database", "space_group": "R3m", "cell": {"a": 5.737, "c": 27.64}, "sites": [["K", "3a", 0, 0, 0], ["K", "3a", 0, 0, 0.1825], ["K", "3a", 0, 0, 0.3975], ["K", "3a", 0, 0, 0.584], ["Cd", "3a", 0, 0, 0.7888], ["As", "3a", 0, 0, 0.8797], ["P", "3a", 0, 0, 0.7014]]}}, "values": {"formation_energy_eV_per_atom": -0.494, "energy_above_hull_meV_per_atom": 0, "cohesive_energy_eV_per_atom": 2.16, "band_gap_eV": 1.04, "gap_is_direct": false, "least_direct_gap_eV": 1.13, "density_g_per_cm3": 2.44, "volume_Å3_per_atom": 36.47, "magnetic_order": "none", "dimensions_of_bonding": 3, "is_polar": true, "nearest_neighbours_Å": {"Cd–P": 2.39, "Cd–As": 2.48, "K–P": 3.22, "K–As": 3.28}, "neighbours": {"K1": "1 As at 3.28 Å and 3 P at 3.42 Å [KAsP₃ tetrahedron, angles 106 to 112°]", "K2": "3 As at 3.40 Å [KAs₃, with angles of 114°]", "K3": "3 P at 3.38 Å [KP₃, with angles of 115°]", "K4": "1 P at 3.22 Å and 3 As at 3.44 Å [KPAs₃ tetrahedron]", "Cd": "1 P at 2.39 Å and 1 As at 2.48 Å (P–Cd–As 180°)", "As": "1 Cd at 2.48 Å and 7 K (1 at 3.28, 3 at 3.40 and 3 at 3.44 Å) [AsCdK₇ cube]", "P": "1 Cd at 2.39 Å and 7 K (1 at 3.22, 3 at 3.38 and 3 at 3.42 Å) [PCdK₇ cube]"}, "shortest_distances_of_other_pairs_Å": {"K–Cd": 3.65, "K–K": 3.73}, "lowest_mixture_of_other_formulas": [{"formula": "K4CdAs2", "space_group": "R-3m", "share_of_atoms": 0.5, "formation_energy_eV_per_atom": -0.532, "structure_is_from": "the Materials Project"}, {"formula": "K4CdP2", "space_group": "R-3m", "share_of_atoms": 0.5, "formation_energy_eV_per_atom": -0.458, "structure_is_from": "the Materials Project"}], "energy_above_that_mixture_meV_per_atom": 0}, "notes_on_the_results": {"notes": ["No moments survive from a start with parallel spins.", "The band gap is indirect, from the zone-boundary point k = (0, 0.5, 1) to Γ. The least direct gap lies at Γ. Here k is in the reciprocal axes of the conventional cell.", "At its size, the gap in r²SCAN+rVV10 is typically 20 to 40% too narrow, by our tests, and can be under half the real one."], "on_the_method": {"known_error": "On compounds with a large volume per atom in our tests, it missed measured formation enthalpies by 0.06 eV per atom and volumes by 1.7% on average. Its competing phases and elements may have used any of our builds. Put on one zero, their energies agreed within 0.13 meV per atom in nine of ten, but about one magnetic run in fifty ended in another state."}}, "run_times": {"relaxation_and_ground_state": ["The learned potential PET-MAD, first guess at the structure, which DFT may not use (7 atoms): 15 s on 4 vCPUs (AMD EPYC).", "r²SCAN+rVV10 single point (7 atoms, 32 k-points, spin-polarised): 15 s on 4 vCPUs (Intel Xeon).", "r²SCAN+rVV10 relaxation (7 atoms, 32 k-points, 5 steps): 23 s on 4 vCPUs (Intel Xeon).", "r²SCAN+rVV10 relaxation (7 atoms, 196 k-points, 2 steps): 9 s on 16 vCPUs (Intel Xeon).", "r²SCAN+rVV10 single point with band energies, 2 runs (7 atoms, 32 k-points): 13 s (bands at 21 k-points) and 19 s (bands at 47 k-points) on 4 vCPUs (Intel Xeon).", "Together these used 8.1 vCPU-minutes."]}}